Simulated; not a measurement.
{"formula": "ScZr2Mn", "space_group": "I4/mmm", "property": "electric field gradients and quadrupole couplings", "method": {"name": "r²SCAN", "program": "dft", "known_error": "In our tests on 74 crystals, none a known magnet or with a U, 83 quadrupole couplings lay typically 10% from the measured ones, but small ones can be far off, and in four salts with nearly degenerate d orbitals Fe's Mössbauer splittings were mostly 1.6 to 3 times too large."}, "notes": ["The gradients are for atoms at rest. Vzz is the tensor's principal value of largest size. A coupling is the size of eQVzz/h, for the isotope's tabulated quadrupole moment Q (Stone, IAEA, INDC(NDS)-0833, 2021).", "The gradients are those of the magnetic state, whose order, uneven filling of the orbitals or slight distortion can give a site a gradient or an asymmetry that the structure's symmetry forbids. Where it makes a site's atoms differ, the largest is given. An NQR line leaves out the hyperfine field of that order, which would split it.", "The remaining notes are on the crystal's structure and ground state.", "r²SCAN can give a metal moments that are too large, or that the real one lacks, and can choose the wrong order."], "caution": "Some of these results are doubtful; see the notes after them.", "structure": {"cell": {"a": 4.384, "c": 8.88}, "sites": [["Sc", "2a", 0, 0, 0], ["Zr", "4d", 0, 0.5, 0.25], ["Mn", "2b", 0, 0, 0.5]], "relaxed_in": "r²SCAN", "starting_structure": "a calculated one from the Alexandria database"}, "values": {"sites": {"Sc": {"Vzz_1e21_V_per_m2": 0.63, "asymmetry": 0.0, "Vzz_axis": "along c", "isotope": "45Sc", "quadrupole_coupling_size_MHz": 3.36, "highest_NQR_line_MHz": 0.72}, "Zr": {"Vzz_1e21_V_per_m2": 0.09, "asymmetry": 0.0, "isotope": "91Zr", "quadrupole_coupling_size_MHz": 0.389, "highest_NQR_line_MHz": 0.117}, "Mn": {"Vzz_1e21_V_per_m2": -0.59, "asymmetry": 0.0, "isotope": "55Mn", "quadrupole_coupling_size_MHz": 4.69, "highest_NQR_line_MHz": 1.41}}}, "ground_state": {"method": "r²SCAN", "program": "dft", "energy_above_hull_meV_per_atom": 103, "magnetic_order": "antiferromagnetic"}, "notes_on_the_results": {"notes": ["At Zr and Mn, a coarser mesh of k-points may change the gradient by up to a quarter, or by 0.04 × 10²¹ V/m² where it is small.", "The remaining notes are on the crystal's structure and ground state.", "The crystal's relaxation moved far from the starting structure.", "The crystal's relaxation began in space group Immm with 4 atoms in the primitive cell, and ended within 0.03 Å of the higher symmetry of space group I4/mmm."]}, "run_times": {"this_property": ["r²SCAN single point with electric field gradients, 2 runs (8 atoms, spin-polarised): 14 s (1,000 k-points) and 29 s (2,366 k-points) on 16 vCPUs (AMD EPYC)."]}}